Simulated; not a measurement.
{"formula": "K3USb3Se8", "space_group": "R-3m", "property": "Bader charges", "method": {"name": "r²SCAN+rVV10, with Bader's analysis of the density", "program": "our DFT code", "known_error": "In our tests on over 100 crystals, our DFT code's and VASP's mean charges of an element differed by 0.01 e in the median, and by about 0.3 e at most, in perchlorates, where our DFT code's match a calculation with all the electrons."}, "notes": ["A Bader charge is not an oxidation state: in a salt it's usually smaller, and in an alloy it also counts how the atoms share the space.", "Our own script averages the atoms' charges, and gives any maximum of the density on a bond between two like atoms of a non-metal or metalloid to those atoms.", "The values leave out spin–orbit coupling.", "The remaining notes are on the crystal's structure and ground state.", "A partly filled 5f shell has several states in r²SCAN, and a calculation can end in one that is up to 0.1 eV per atom above the lowest, with another gap and another ranking of the magnetic orders.", "The ground state's moments on uranium are the spins alone, without the orbital moments that spin–orbit coupling brings. The real moments on uranium, and their order, may be quite different, or they may vanish.", "r²SCAN puts the filled 5f levels of uranium too high and the empty ones too low, so the real gap may be much wider than r²SCAN's.", "The ground state's band edges weren't searched for again with spin–orbit coupling, so its gap with that may be too wide. The ground state's two gaps alone don't show whether spin–orbit coupling has inverted the bands.", "With spin–orbit coupling a gap in r²SCAN+rVV10 is usually too narrow, unless the bands are inverted, so it needn't be nearer the real one than the gap without.", "r²SCAN+rVV10 can choose the wrong magnetic order, or give one to a crystal that really has none."], "caution": "The crystal's structure or ground state is in some doubt; see the notes after the results.", "structure": {"cell": {"a": 8.324, "c": 23.041}, "sites": [["K", "9d", 0.5, 0, 0.5], ["U", "3a", 0, 0, 0], ["Sb", "9e", 0.5, 0, 0], ["Se", "6c", 0, 0, 0.2632], ["Se", "18h", 0.1651, 0.8349, 0.0681]], "relaxed_in": "r²SCAN+rVV10", "starting_structure": "a calculated one from the Alexandria database"}, "values": {"mean_charges_e": {"K": 0.8, "U": 1.96, "Sb": 1.09, "Se": -0.95}, "mean_basin_volumes_Å3": {"K": 22.1, "U": 21.0, "Sb": 22.3, "Se": 37.2}}, "ground_state": {"method": "r²SCAN+rVV10", "program": "our DFT code", "energy_above_hull_meV_per_atom": 23, "magnetic_order": "antiferromagnetic"}, "notes_on_the_results": {"notes": ["The basins leave out 2% of the cell, where the density is under 0.001 electrons per bohr³.", "The remaining notes are on the crystal's structure and ground state.", "In its magnetic order, a distortion strains the crystal by up to 0.3%, which is averaged out in the structure that is given."]}, "run_times": {"this_property": ["Our DFT code, r²SCAN+rVV10 single point with Bader charges (30 atoms, 48 k-points, spin-polarised): 16 min on 32 vCPUs (Intel Xeon)."]}}